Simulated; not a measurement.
{"formula": "ScCu2Zn5", "space_group": "Immm", "property": "relaxed structure and formation energy", "method": {"name": "r²SCAN", "program": "dft", "known_error": "On alloys and other crystals with few anions or none in our tests, it missed measured formation enthalpies by 0.05 eV per atom and volumes by 1.5% on average. Its competing phases and elements may have used any of our builds. Put on one zero, their energies agreed within 0.13 meV per atom in nine of ten, but about one magnetic run in fifty ended in another state."}, "notes": ["A learned potential took the relaxation's first steps, and DFT finished it. No distortion of lower symmetry was looked for, except any that an order of spins or orbitals brings, so the crystal may be unstable against one.", "The hull is built from a list of measured and predicted phases of these elements, in the same method. Most of those were relaxed by a learned potential and then loosely by DFT, which in a few left the potential's cell as it was.", "In our tests the cohesive energies of 22 transition metals missed by 0.4 eV per atom on average, and a compound carries its elements' errors in proportion.", "The states at the Fermi level are averaged over about 0.1 eV.", "A label such as Zn1 counts that element's sites, in the structure's order.", "The formation energy is relative to hcp Sc (ferromagnetic in r²SCAN, unlike the real metal; the moments lower that metal by about 40 meV per Sc atom), fcc Cu and hcp Zn.", "Our list of phases has no other structure of this formula, so none was compared."], "values": {"formation_energy_eV_per_atom": -0.183, "energy_above_hull_meV_per_atom": 61, "cohesive_energy_eV_per_atom": 2.58, "band_gap_eV": 0.0, "states_at_fermi_level_per_eV_per_atom": 0.35, "unenhanced_sommerfeld_coefficient_mJ_per_K2_per_mol_of_atoms": 0.83, "density_g_per_cm3": 7.1, "volume_Å3_per_atom": 14.59, "magnetic_order": "none", "dimensions_of_bonding": 3, "is_polar": false, "nearest_neighbours_Å": {"Cu–Zn": 2.44, "Sc–Cu": 2.82}, "neighbours": {"Sc": "4 Cu at 2.82 Å, 8 Zn at 3.01 Å and 2 Sc at 3.06 Å", "Cu": "7 Zn (2 at 2.44, 1 at 2.48 and 4 at 2.57 Å), 2 Sc at 2.82 Å and 2 Cu at 3.06 Å", "Zn1": "2 Cu at 2.48 Å and 10 Zn (8 at 2.66 and 2 at 3.06 Å) [distorted cuboctahedron]", "Zn2": "3 Cu (1 at 2.44 and 2 at 2.57 Å), 7 Zn (5 at 2.66 to 2.71 and 2 at 3.06 Å) and 2 Sc at 3.01 Å"}, "lowest_mixture_of_other_formulas": [{"formula": "ScCu4Zn8", "space_group": "I4/mmm", "share_of_atoms": 0.68, "formation_energy_eV_per_atom": -0.201, "structure_is_from": "Alexandria"}, {"formula": "Sc6Cu7Zn16", "space_group": "Fm-3m", "share_of_atoms": 0.169, "formation_energy_eV_per_atom": -0.318, "structure_is_by_analogy": true}, {"formula": "ScZn3", "space_group": "Pnma", "share_of_atoms": 0.151, "formation_energy_eV_per_atom": -0.359, "structure_is_by_analogy": true}], "energy_above_that_mixture_meV_per_atom": 61}, "structure": {"cell": {"a": 3.062, "b": 7.851, "c": 9.709}, "sites": [["Sc", "2a", 0, 0, 0], ["Cu", "4j", 0.5, 0, 0.2442], ["Zn", "2d", 0.5, 0, 0.5], ["Zn", "8l", 0, 0.2179, 0.3623]], "relaxed_in": "r²SCAN", "before_relaxation": {"source": "a calculated one from the Alexandria database", "space_group": "Immm", "cell": {"a": 3.055, "b": 7.995, "c": 9.94}, "sites": [["Sc", "2a", 0, 0, 0], ["Cu", "4j", 0.5, 0, 0.2438], ["Zn", "2d", 0.5, 0, 0.5], ["Zn", "8l", 0, 0.2204, 0.3639]]}}, "notes_on_the_results": {"notes": ["No lower state came from starting with parallel or opposed spins."]}, "run_times": {"relaxation_and_ground_state": ["The learned potential PET-MAD, first guess at the structure, which DFT may not use (8 atoms): 13 s on 4 vCPUs (AMD EPYC).", "r²SCAN single point, 7 runs (8 atoms): from 9 s (288 k-points, light settings) to 17 s (768 k-points) on 4 vCPUs (AMD EPYC), summing to 93 s.", "r²SCAN single point, 3 runs (16 atoms, spin-polarised, light settings): from 12 s (144 k-points) to 14 s (160 k-points) on 16 vCPUs (AMD EPYC), summing to 39 s.", "r²SCAN relaxation, 2 runs (8 atoms): 12 s (324 k-points, 5 steps) and 12 s (768 k-points, 4 steps) on 16 vCPUs (AMD EPYC).", "r²SCAN single point with band energies (8 atoms, 375 k-points, bands at 306 k-points): 11 s on 16 vCPUs (AMD EPYC).", "Together these used 27 vCPU-minutes."]}}